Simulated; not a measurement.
{"formula": "Ti4InGaC2", "space_group": "P-6m2", "property": "optical response and colour of a metal", "method": {"name": "r²SCAN", "program": "dft", "known_error": "In our tests on 21 metals, its reflectance near 633 nm missed the measured one by 4 percentage points in the median, but by 19 to 28 in copper, TiN and AuAl₂, and in an earlier test by 38 in VN."}, "notes": ["The spectrum is that of independent particles, without local fields or spin–orbit coupling. The free electrons' damping isn't calculated, but taken as 0.1 eV. The transitions between bands are smeared by 0.1 eV, and their lifetimes, which would smooth peaks and dips, are left out.", "A reflectance is a flat surface's at normal incidence, and the colour is that of its mirror reflection in daylight. They and ε are means over polarisations. The film is free-standing and has that mean ε, and the sunlight is AM1.5G. The sphere is far smaller than the wavelength, and a value for a range is a mean over photon energy.", "The lowest plasmon is taken as the first energy at which ε₁ rises through zero with an ε₂ under 2, or under 5 if that zero is sharp. The strongest peak of energy loss can lie far higher. Over 8 eV ε₁ often grazes zero, so the plasmon can be many eV wide, and another zero could have counted. Its energy hasn't been tested against measurement."], "values": {"unscreened_plasma_energy_of_free_electrons_eV": 3.71, "least_unscreened_plasma_energy_over_polarisations_eV": 1.69, "polarisation_of_plasmon_and_onset": "across c", "lowest_plasmon_eV": 15.69, "interband_onset_eV": null, "reflectance_percent": {"450 nm": 45, "550 nm": 52, "633 nm": 51, "650 nm": 50}, "permittivity_at_633_nm": {"ε1": 8.0, "ε2": 21}, "interband_ε2": {"0.5 eV": 26, "0.75 eV": 31, "1 eV": 23, "1.25 eV": 19, "1.5 eV": 19, "2 eV": 22, "3 eV": 15, "5 eV": 11}, "colour_CIELAB": {"L*": 77, "a*": -2, "b*": 6, "C*": 6}, "sunlight_absorbed_by_an_opaque_piece_percent": 48, "daylight_through_a_10_nm_film_percent": 22, "width_of_hyperbolic_range_eV": 0.0, "absorption_of_a_small_sphere_in_water_um2_per_um3": {"400 to 700 nm": 13, "700 to 1350 nm": 5.3}, "mean_interband_ε2_from_800_to_2500_nm": 24}, "structure": {"cell": {"a": 3.101, "c": 13.749}, "sites": [["Ti", "2g", 0, 0, 0.3408], ["Ti", "2h", "1/3", "2/3", 0.177], ["In", "1a", 0, 0, 0], ["Ga", "1d", "1/3", "2/3", 0.5], ["C", "2i", "2/3", "1/3", 0.258]], "relaxed_in": "r²SCAN", "starting_structure": "a calculated one from the Open Quantum Materials Database"}, "ground_state": {"method": "r²SCAN", "program": "dft", "energy_above_hull_meV_per_atom": 4, "magnetic_order": "none"}, "notes_on_the_results": {"notes": ["The free electrons' plasma energy is 3.71 eV (4.4 across c and 1.7 along c). The plasmon is given for light polarised across c, where the crystal conducts best. That polarisation's ε₁ first rises through zero at 1.15 eV, but with an ε₂ of 22 that is too damped to count as a plasmon. The lowest zero that is sharp, or has little loss, is the plasmon at 15.69 eV.", "Up to 8 eV, the mean ε₂ of the transitions between bands has local peaks of 31 at 0.8 eV, 15 at 4.3 eV and 11 at 6.4 eV. For light polarised across c, the ε₂ of the transitions between bands is already over 1 at 0.3 eV, the lowest energy that is looked at, so no onset is given. A clear window, in which it stays under 1 just above the plasmon, is looked for only where the plasmon lies under 5 eV.", "The absorption of a small sphere of it in water has no strong, clear peak between 0.5 and 5 eV, but rises to 49 μm² per μm³ by 5 eV. The sphere's plasmon needs ε₁ near −3.5 and a small ε₂.", "From 0.3 eV, the lowest energy that is looked at, to 1.14 eV, ε₁ is negative for one polarisation and positive for another, and that is the widest of several such stretches. But to count as hyperbolic it has to be larger in size than ε₂ in both, and no such range is 0.05 eV wide. Within that stretch it comes nearest at 0.56 eV, where ε is −23 + 37i across c and 17 + 29i along c."]}, "run_times": {"this_property": ["r²SCAN single point with independent-particle optics (8 atoms, 784 k-points, 99 bands, k·p interpolation between the k-points): 89 s on 4 vCPUs (AMD EPYC)."]}}